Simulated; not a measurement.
{"formula": "C5H5CoN2S2", "space_group": "P2_1/c", "property": "orbital make-up of the electronic states", "method": {"name": "r²SCAN+rVV10, with Löwdin's projections of the states", "program": "our DFT code", "known_error": "In our tests on 61 crystals, our DFT code and VASP agreed within 0.05 eV on a centre and 1 point on a share nine times in ten, but another choice of orbitals often changes a share by 10 to 60% of itself, and typically moves a centre by 0.1 eV, or by 0.3 for an early metal's d and 0.7 for a metal's p."}, "notes": ["Our DFT code projects the states on free atoms' orbitals, made orthogonal by Löwdin's method, and our own script averages over energy, so counts and shares are approximate.", "A shell's centre is the mean energy of the middle 80% of its filled states, over all its element's atoms, and its marks are the means around their 10% and 90% points. Its count includes its share of the bonds, so a formally empty shell has one too.", "What a shell has below the lowest energy that is counted, as in the 2s bands of N, O and F, is left out, so its count can be short.", "Energies are from the valence-band top, and states are counted down to −12 eV. A shell may have gaps between its marks, so its centre is a mean and needn't be a level. Weight in a distant band can pull a mark far out, and the centre too.", "The shares of the highest filled and the lowest empty state are means over any states that are degenerate with them. Those within 0.3 eV can differ, since a flatter band nearby can outweigh that state.", "The rest of the states lies in shells that aren't named, such as most elements' outer s, or in no orbital, as between the atoms. Most metals' empty p shells aren't projected on, so their neighbours' counts and shares take in part of that weight."], "caution": "The crystal's structure or ground state is in some doubt; see the notes after the results.", "values": {"filled_shells": {"Co 3d": {"electrons_per_atom": 7.6, "centre_eV": -1.2, "lower_mark_eV": -4.0, "upper_mark_eV": -0.1}, "C 2p": {"electrons_per_atom": 2.8, "centre_eV": -5.02, "lower_mark_eV": -8.9, "upper_mark_eV": -1.6}, "N 2p": {"electrons_per_atom": 3.7, "centre_eV": -3.07, "lower_mark_eV": -6.6, "upper_mark_eV": -0.4}, "H 1s": {"electrons_per_atom": 0.7, "centre_eV": -6.55, "lower_mark_eV": -9.1, "upper_mark_eV": -4.4}, "S 3p": {"electrons_per_atom": 3.4, "centre_eV": -3.41, "lower_mark_eV": -6.9, "upper_mark_eV": -0.6}}, "shares_within_0.3_eV_of_the_valence_band_top_percent": {"Co 3d": 59, "N 2p": 16, "S 3p": 13, "C 2p": 6, "the rest": 6}, "shares_within_0.3_eV_of_the_conduction_band_bottom_percent": {"Co 3d": 42, "C 2p": 26, "S 3p": 17, "N 2p": 12, "the rest": 3}, "shares_of_the_highest_filled_state_percent": {"Co 3d": 41, "N 2p": 35, "S 3p": 9, "C 2p": 5, "the rest": 10}, "shares_of_the_lowest_empty_state_percent": {"Co 3d": 42, "C 2p": 25, "S 3p": 15, "N 2p": 14, "the rest": 4}}, "structure": {"cell": {"a": 5.741, "b": 17.442, "c": 7.171, "beta": 105.09}, "sites": [["Co", "4e", 0.1826, 0.1327, 0.1324], ["C", "4e", 0.1931, 0.1672, 0.4096], ["C", "4e", 0.2743, 0.0901, 0.4039], ["C", "4e", 0.341, 0.2149, 0.3292], ["C", "4e", 0.479, 0.0908, 0.3255], ["C", "4e", 0.4824, 0.6679, 0.2244], ["N", "4e", 0.053, 0.5823, 0.7733], ["N", "4e", 0.1002, 0.6737, 0.4977], ["H", "4e", 0.0371, 0.1854, 0.4555], ["H", "4e", 0.1888, 0.0396, 0.4429], ["H", "4e", 0.3173, 0.2241, 0.8042], ["H", "4e", 0.3509, 0.6864, 0.2992], ["H", "4e", 0.4225, 0.5413, 0.203], ["S", "4e", 0.1928, 0.0638, 0.9012], ["S", "4e", 0.2172, 0.6456, 0.7075]], "relaxed_in": "r²SCAN+rVV10", "starting_structure": "a measured one from the Crystallography Open Database"}, "ground_state": {"method": "r²SCAN+rVV10", "program": "our DFT code", "energy_above_hull_meV_per_atom": 399, "magnetic_order": "none"}, "notes_on_the_results": {"notes": ["The remaining notes are on the crystal's structure and ground state.", "In our tests on crystals of molecules, so narrow a gap in r²SCAN+rVV10 was typically 40 to 50% narrower than HSE06's."]}, "run_times": {"this_property": ["Our DFT code, r²SCAN+rVV10 single point with density of states (60 atoms, 60 k-points, 320-point k-mesh for the density of states): 4.8 min on 16 vCPUs (Intel Xeon)."]}}